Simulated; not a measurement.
{"property": "migration barrier of a dopant or an impurity", "host": "C", "host_structure": "diamond-cubic", "guest": "Cl", "defect": "interstitial Cl", "charge": 1, "unpaired_electrons": 0, "choice_of_charge": "A rough first look in r²SCAN tried the charges +1 and −1. This one was taken as the lowest of those over part of the gap. It needn't be the stable one at a given Fermi level.", "definition": "The highest point of the lowest path that was found on which the guest can travel without end in at least one direction, counted from the defect's lowest form (a form is a relaxed local minimum), at a fixed charge and spin. As for diffusion in equilibrium, the path needn't pass through that form, though a guest that starts there has to get out of it first. The guest may take a host atom's site while that atom stays beside it (within 3.3 Å for the lowest form, unless the path has a lower one, and about 4.7 Å on the way, or 0.3 Å more in the larger cell). It leaves out the energy to form the defect, and any trapping at others.", "method": "Plane-wave PAW DFT in our DFT code, on the host's r²SCAN lattice, with the supercell fixed and all atoms free. Forms were relaxed from many starts and joined by climbing-image elastic bands, in r²SCAN at 420 eV, in 128 sites with one mean-value k-point. The search then went on from its low forms and hops in 432 sites with the Γ point. In all it took 58 relaxations and 68 bands in r²SCAN. r²SCAN's barrier is from single points on the deciding structures, at 520 eV with one mean-value k-point. HSE06's adds to each of those the change from r²SCAN to HSE06 in the 128-site cell, where both relaxed the forms and the bands. HSE06 had no search of its own. The barrier has no spin polarisation. Single points at 420 eV, with the searches' k-points, then tested the lowest form and the highest saddle against r²SCAN's triplet and, if that lay under 2.5 eV above, against a start with opposite spins. Warnings about magnetism can come from those. A charged cell has a uniform background, and no correction, which would nearly cancel in a barrier. There is no zero-point, thermal, spin–orbit or added dispersion term.", "known_errors": "Against measured barriers of interstitials, r²SCAN missed 13 in covalent semiconductors, mostly silicon, by 0.11 eV on average (at worst 0.75 too low); 5 of H, Li and He in TiO₂, SnO₂ and In₂O₃ by 0.42 eV on average (at worst 1.15 too low); and 10 loosely measured ones, most in nitrides, by 0.43 eV on average (at worst 1.15 too low). HSE06 did about as well. None was of a halogen or in HfO₂, ZrO₂ or Al₂O₃, and a measured barrier can include trapping or be along a harder direction. The search can miss a lower form or path. A second one, with other random starts and twice the effort, moved 3 of 97 barriers by over 0.1 eV. VASP, on the same structures, came within 0.02 eV of 18 r²SCAN barriers of closed-shell defects in hosts with a gap, on average, and 0.11 at worst.", "migration_barrier_eV": {"r2SCAN": 0.71, "HSE06": 0.87}, "r2SCAN_barrier_is_for_travel": "in all three dimensions", "directions": {"about": "These are r²SCAN's as relaxed, and those by extent count from form A. Directions and planes are in the conventional cell, and stand for their equivalents, which together may span more dimensions than one path does. All but the lowest had a lighter search, and so are upper bounds.", "r2SCAN_barriers_by_extent_of_travel_eV": {"in all three dimensions": 0.72}}, "path": {"about": "Structures and energies here are r²SCAN's as relaxed, before the final single points, and energies count from form A. A letter stands for all of a form's copies by symmetry, and a hop may be taken either way. Up to five of the lowest forms are listed, with those on the path. Other atoms than those named may lie well off their sites.", "forms": {"A": {"r2SCAN_energy_eV": 0.0, "is": "Cl 1.0 Å from a site of C. Nearest to the guest are 2 C at 1.51 Å and 2 C at 1.89 Å."}, "B": {"r2SCAN_energy_eV": 0.61, "is": "Cl 0.7 Å from a site of C, with a displaced C atom 1.4 Å from it. Nearest to the guest are 1 C at 1.42 Å and 2 C at 1.65 Å."}, "C": {"r2SCAN_energy_eV": 1.06, "is": "Cl 0.4 Å from a site of C, with a displaced C atom 1.6 Å from it. Nearest to the guest are 5 C at 1.61 to 1.98 Å."}}, "hops": [{"hop": 1, "between": ["A", "A"], "largest_moves": "Cl by 0.9 Å and C by 0.8 Å", "r2SCAN_energies_along_it_eV": [0.0, 0.02, 0.72, 0.38, 0.0], "is_the_highest": true}], "a_sequence_of_hops_that_repeats": [1], "at_the_highest_saddle": "Nearest to the guest are 3 C at 1.45 to 1.70 Å."}, "r2SCAN_as_relaxed_by_sites_in_the_supercell_eV": {"128": 0.87, "432": 0.72, "128, for the larger cell's form and saddle": 0.95}, "structures": {"about": "The cells are the host's r²SCAN ones. The atoms are those within 4.5 Å of the guest, in Å from it, as r²SCAN relaxed them. The saddle needn't lie beside the lowest form.", "space_group": "Fd-3m (227)", "conventional_cell_ang": [[3.56, 0.0, 0.0], [0.0, 3.56, 0.0], [0.0, 0.0, 3.56]], "supercell_ang": [[0.0, 10.68, 10.68], [10.68, 0.0, 10.68], [10.68, 10.68, 0.0]], "lowest_form": ["Cl 0.00 0.00 0.00", "C 0.26 -0.76 1.28", "C -1.28 0.76 -0.26", "C 1.09 -1.55 0.05", "C -0.05 1.55 -1.09", "C 1.89 -0.48 -0.92", "C 0.92 0.48 -1.89", "C 1.01 0.38 1.93", "C -1.93 -0.38 -1.01", "C 1.80 1.30 0.88", "C -0.88 -1.30 -1.80", "C 0.88 2.27 -0.05", "C 0.05 -2.27 -0.88", "C -0.86 -1.44 1.88", "C -1.88 1.44 0.86", "C 2.71 0.43 -0.01", "C 0.01 -0.43 -2.71", "C -0.87 2.22 1.74", "C -1.74 -2.22 0.87", "C 0.03 1.31 2.67", "C -2.67 -1.31 -0.03", "C 1.91 -2.34 0.92", "C -0.92 2.34 -1.92", "C -1.75 -0.45 2.66", "C -2.67 0.45 1.75", "C 0.01 3.13 0.86", "C -0.86 -3.13 -0.01", "C 1.89 -0.48 2.76", "C -2.76 0.48 -1.89", "C 2.73 -1.35 -1.81", "C 1.81 1.35 -2.73", "C 2.75 -1.37 1.80", "C -1.80 1.37 -2.75", "C 0.04 -2.31 2.74", "C -2.74 2.31 -0.04", "C -0.87 0.44 3.56", "C -3.56 -0.44 0.87", "C 1.80 3.13 -0.92", "C 0.92 -3.13 -1.80", "C 3.60 -0.46 0.88", "C -0.88 0.46 -3.60", "C 0.94 -3.17 1.80", "C -1.80 3.17 -0.94", "C 2.69 2.22 1.76", "C -1.76 -2.22 -2.69", "C 3.59 1.33 -0.91", "C 0.91 -1.33 -3.59", "C 2.69 2.23 -1.81", "C 1.81 -2.23 -2.69", "C 0.94 -1.37 3.60", "C -3.60 1.37 -0.94", "C 0.03 -4.02 0.88", "C -0.88 4.02 -0.03", "C 2.75 -3.18 -0.01", "C 0.01 3.18 -2.75", "C 0.91 2.22 3.55", "C -3.55 -2.22 -0.91", "C 3.61 -2.25 -0.91", "C 0.91 2.25 -3.61", "C -1.76 3.11 2.65", "C -2.65 -3.11 1.76", "C 1.80 3.11 2.65", "C -2.65 -3.11 -1.80", "C 0.91 4.01 1.75", "C -1.76 -4.01 -0.91", "C 0.03 -0.46 4.45", "C -4.45 0.46 -0.03"], "highest_saddle": ["Cl 0.00 0.00 0.00", "C 1.42 0.27 0.04", "C -0.53 -0.95 -1.20", "C -0.49 1.28 1.01", "C -1.25 -1.73 -0.12", "C -1.23 0.22 1.81", "C 1.86 -0.77 0.90", "C -1.23 0.14 -1.95", "C -2.08 -0.72 0.83", "C 1.81 1.14 -0.99", "C -1.22 2.04 -0.04", "C 0.71 -1.57 1.69", "C -2.06 1.07 -0.96", "C 0.66 -1.62 -1.86", "C -0.23 -2.50 0.80", "C 0.66 1.97 1.72", "C -0.22 -0.68 2.60", "C 0.69 1.93 -1.80", "C -0.23 1.04 -2.72", "C -2.94 0.18 -0.06", "C -0.23 2.84 -0.93", "C 2.57 -1.66 -0.05", "C 1.57 -2.49 -0.93", "C 2.59 0.17 1.80", "C 2.55 0.19 -1.89", "C 1.57 -0.70 -2.72", "C 1.57 1.05 2.61", "C 2.57 2.03 -0.07", "C 1.57 2.85 0.82", "C 0.67 -3.39 -0.07", "C -2.10 -2.57 -0.97", "C -2.08 1.09 2.67", "C -2.09 -0.73 -2.80", "C 0.67 0.18 3.50", "C 3.41 -0.73 -0.96", "C -2.07 2.91 0.84", "C 0.67 0.17 -3.62", "C 3.43 1.09 0.85", "C -0.24 -2.52 -2.76", "C -2.93 -1.61 1.73", "C 0.67 3.74 -0.05", "C -2.95 -1.63 -1.86", "C -0.24 2.87 2.63", "C 1.57 -2.49 2.61", "C -2.94 1.98 1.74", "C -1.11 -3.38 1.71", "C -2.92 1.96 -1.85", "C -1.11 -1.60 3.49", "C -3.82 -0.72 -0.96", "C -1.14 -3.41 -1.85", "C -3.82 1.07 0.84", "C -2.01 -2.49 2.60", "C -1.14 -1.61 -3.64", "C -1.13 1.97 3.52", "C 1.57 2.84 -2.72", "C -1.11 1.95 -3.61", "C 4.28 0.18 -0.06", "C -1.13 3.76 1.73", "C -1.11 3.73 -1.84", "C 3.41 -2.54 0.83", "C 3.42 -0.71 2.66", "C -0.23 -4.28 -0.96", "C -2.01 2.84 -2.73"]}, "warnings_in_any_run_including_those_set_aside": {"cutoff_below_recommended": "The cutoff of 420 eV is below the recommended 500 eV.", "barrier_in_doubt": "The barrier may be inaccurate.", "neb_end_point": "The last end point has a residual force of 0.276 eV/Å, so the barrier from this end point is underestimated.", "lost_moment": "An atom or the cell lost its initial magnetic moment."}, "run_times": ["a first look at one charge, with several r²SCAN relaxations side by side, in our DFT code (129 atoms): 138 s on 16 vCPUs (AMD EPYC).", "a stretch of the search, which is many r²SCAN relaxations and elastic bands, in our DFT code, 2 runs (129 to 433 atoms): 3,798 to 5,437 s each on 16 vCPUs (AMD EPYC).", "r²SCAN single point, in our DFT code, 2 runs (129 atoms): 14 to 15 s each on 16 vCPUs (AMD EPYC).", "r²SCAN single point, at the higher cutoff and on the finer mesh, in our DFT code, 2 runs (433 atoms): 58 to 76 s each on 16 vCPUs (AMD EPYC).", "relaxations in r²SCAN and then in HSE06, in our DFT code (129 atoms): 60 s on 16 vCPUs (AMD EPYC).", "elastic bands in r²SCAN and then in HSE06, with their ends' relaxations, in our DFT code (129 atoms): 753 s on 16 vCPUs (AMD EPYC).", "HSE06 single point, in our DFT code (129 atoms): 43 s on 16 vCPUs (AMD EPYC).", "r²SCAN single points that test a closed shell against spin-polarised states, in our DFT code (433 atoms): 226 s on 16 vCPUs (AMD EPYC).", "r²SCAN and HSE06 single points that test a closed shell against spin-polarised states, in our DFT code, 2 runs (129 atoms): 132 to 192 s each on 16 vCPUs (AMD EPYC)."]}